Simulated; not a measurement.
{"material": "amorphous Al₂Mg₂O₅ on Si₃Ge", "family": "amorphous insulators on silicon, germanium and other cubic channels", "design": {"channel": "Si3Ge", "host": "Mg", "guest": "Al", "share": 0.5, "nitrogen": 0}, "what": "one periodic stack of amorphous Al₂Mg₂O₅ and Si₃Ge(001), with two interfaces", "formula": "Al32Mg32Ge24O96Si64", "method": "A stack is periodic, with two abrupt interfaces on Si₃Ge(001), and has no native oxide, interlayer, hydrogen or fixed charge. The insulator has just enough extra anions to take the electrons of the faces' cut bonds. The channel is an unstrained, ordered cell of eight atoms, and not a random alloy. The insulator was melted and quenched between the faces by the learned potential PET-MAD, with every mass set to 25 u, under restraints that keep the channel whole, its back bonds free of anions, the anions apart and the film unpolarised. Then r²SCAN relaxed it for up to about eight steps at one k-point, with the channel's inner planes held, and lined up the two sides by the potentials at their atoms. The insulator's edges are medians over 6 cells of the glass alone, which PET-MAD quenched and r²SCAN relaxed. They are from PBE0 with 1/ε∞ of exact exchange, in one snapshot of PET-MAD's zero-point and 300 K vibrations. The channel's edges are HSE06's at r²SCAN's lattice, with the valence edge raised as spin–orbit coupling raises r²SCAN's. The code is our DFT code, but for the channel's lattice and spin–orbit shift and the glass's ε∞, which are VASP's.", "check_against_measurements": {"summary": "This method failed its check, against internal photoemission from one group on 12 channels and photoemission from seven groups on silicon. Between channels, a change in the insulator's conduction edge over the channel's valence edge was 0.68 eV off (root mean square), where 0.5 was allowed and predicting no change gives 0.70. A change of insulator was 0.69 eV off for electrons, against 0.64, and 0.87 for holes, against 0.92. Without silica, both were about twice as far off as predicting no change. Against internal photoemission, the conduction edges of insulators other than silica lay 0.5 eV too low on silicon, on average, and 0.5 eV too high on germanium. Barriers for holes were 0.7 eV too high on average, and Al₂O₃'s and HfO₂'s on silicon 0.9 to 2.3 eV too high. Nine of the alloy channels weren't compared, SiGe among them. The channel's gap, which the barrier for electrons subtracts, is unchecked, as are the density, the permittivity and the bonds.", "properties": {}}, "caveats": ["The potential feels no long-range field, and it sets where the ions near the interface end up, and so the interface's dipole. Melting eight pairs again in r²SCAN moved their mean barriers by up to 0.7 eV, and the standard errors leave that out.", "A stack has a gap if r²SCAN gives it over 0.3 eV at its one k-point. The others are averaged in, and the mean is unsound if they are the majority.", "By our own rule, a cell is partly crystallised if its cations' strongest Bragg peak is over half a perfect crystal's. Glassy ones have 0.15 to 0.4 of it, and some lie between.", "The hybrid's gaps of these glasses can miss those of real films by about 2 eV either way. Silica's is 9.9 eV against a measured 8.9 (Afanas'ev and Stesmans, 2000)."], "against_photoemission": "This very pair wasn't compared. In the check's Al₂O₃ on Si, the insulator's conduction edge over the channel's valence edge is 1.37 eV below the median of 4 series of measurements (whose values span 0.6 eV), and the barrier for holes is 1.87 eV above the median of 6 series of measurements (whose values span 1.0 eV). In the check's Al₂Hf₂O₇ on Si, the insulator's conduction edge over the channel's valence edge is 0.76 eV below one group's measured value, and the barrier for holes is 1.77 eV above one group's measured value. In the check's AlLaO₃ on Si, the insulator's conduction edge over the channel's valence edge is within 0.1 eV of one group's measured value, and the barrier for holes is 0.36 eV above what follows from that group's gap of the insulator. In the check's MgO on Si, the insulator's conduction edge over the channel's valence edge is 0.80 eV below one group's measured value, and the barrier for holes is 0.31 eV above what follows from that group's gap of the insulator. This design may miss by another amount.", "this_stack": {"electron_barrier_ev": 1.702, "hole_barrier_ev": 3.972, "r2scan_gap_at_one_k_point_ev": 1.094}, "mean_of_all_stacks": {"electron_barrier_ev": 1.688, "hole_barrier_ev": 3.988, "percent_with_a_gap": 100.0}, "partly_crystallised": false, "strongest_bragg_peak_of_the_cations": 0.157, "mean_atom_of_the_channel_faces": {"bonds_to_insulator_anions": 2.062, "bonds_to_insulator_cations": 0.062, "bonds_along_the_face": 0.0, "share_with_under_four_bonds": 0.0}, "largest_force_left_ev_angstrom": 0.168, "quench_ps": 14.1, "structure_from_learned_potential": {"lattice_angstrom": [[10.99, 0.0, 0.0], [0.0, 10.99, 0.0], [0.0, 0.0, 31.695]], "sites_fractional": [["Si", 0.0246, 0.0174, 0.4417], ["Si", 0.2269, 0.228, 0.4312], ["Si", 0.0328, 0.5196, 0.4339], ["Si", 0.2386, 0.7269, 0.4309], ["Si", 0.5239, 0.0195, 0.4343], ["Si", 0.7298, 0.2308, 0.4371], ["Si", 0.5133, 0.5232, 0.4375], ["Si", 0.7216, 0.7278, 0.4354], ["Ge", 0.1212, 0.3705, 0.3886], ["Si", 0.3789, 0.1257, 0.3922], ["Ge", 0.1218, 0.8754, 0.394], ["Si", 0.3816, 0.625, 0.389], ["Ge", 0.619, 0.373, 0.3947], ["Si", 0.8786, 0.1231, 0.3963], ["Ge", 0.6228, 0.8718, 0.3909], ["Si", 0.8779, 0.627, 0.3951], ["Si", 0.9932, 0.2462, 0.3474], ["Ge", 0.2518, 0.9989, 0.3482], ["Si", 0.997, 0.7504, 0.3487], ["Ge", 0.2526, 0.4984, 0.3463], ["Si", 0.4982, 0.2506, 0.3477], ["Ge", 0.7545, 0.0012, 0.3485], ["Si", 0.499, 0.7512, 0.3457], ["Ge", 0.7523, 0.4996, 0.3496], ["Si", 0.1236, 0.1264, 0.3034], ["Si", 0.3764, 0.3736, 0.3034], ["Si", 0.1236, 0.6264, 0.3034], ["Si", 0.3764, 0.8736, 0.3034], ["Si", 0.6236, 0.1264, 0.3034], ["Si", 0.8764, 0.3736, 0.3034], ["Si", 0.6236, 0.6264, 0.3034], ["Si", 0.8764, 0.8736, 0.3034], ["Si", 0.9986, 0.0014, 0.261], ["Si", 0.2514, 0.2486, 0.261], ["Si", 0.9986, 0.5014, 0.261], ["Si", 0.2514, 0.7486, 0.261], ["Si", 0.4986, 0.0014, 0.261], ["Si", 0.7514, 0.2486, 0.261], ["Si", 0.4986, 0.5014, 0.261], ["Si", 0.7514, 0.7486, 0.261], ["Ge", 0.1236, 0.3736, 0.2177], ["Si", 0.3764, 0.1264, 0.2177], ["Ge", 0.1236, 0.8736, 0.2177], ["Si", 0.3764, 0.6264, 0.2177], ["Ge", 0.6236, 0.3736, 0.2177], ["Si", 0.8764, 0.1264, 0.2177], ["Ge", 0.6236, 0.8736, 0.2177], ["Si", 0.8764, 0.6264, 0.2177], ["Si", 0.9986, 0.2486, 0.1734], ["Ge", 0.2514, 0.0014, 0.1734], ["Si", 0.9986, 0.7486, 0.1734], ["Ge", 0.2514, 0.5014, 0.1734], ["Si", 0.4986, 0.2486, 0.1734], ["Ge", 0.7514, 0.0014, 0.1734], ["Si", 0.4986, 0.7486, 0.1734], ["Ge", 0.7514, 0.5014, 0.1734], ["Si", 0.1236, 0.1264, 0.13], ["Si", 0.3764, 0.3736, 0.13], ["Si", 0.1236, 0.6264, 0.13], ["Si", 0.3764, 0.8736, 0.13], ["Si", 0.6236, 0.1264, 0.13], ["Si", 0.8764, 0.3736, 0.13], ["Si", 0.6236, 0.6264, 0.13], ["Si", 0.8764, 0.8736, 0.13], ["Si", 0.0018, 0.0013, 0.0887], ["Si", 0.2446, 0.2518, 0.0879], ["Si", 0.9946, 0.5025, 0.0861], ["Si", 0.2533, 0.7503, 0.0863], ["Si", 0.4974, 0.0022, 0.0871], ["Si", 0.7524, 0.2484, 0.0869], ["Si", 0.5009, 0.5051, 0.0873], ["Si", 0.7511, 0.7497, 0.0881], ["Ge", 0.1109, 0.3689, 0.0426], ["Si", 0.3667, 0.1262, 0.0457], ["Ge", 0.1252, 0.8747, 0.0433], ["Si", 0.3922, 0.6415, 0.0432], ["Ge", 0.6208, 0.3732, 0.0431], ["Si", 0.9022, 0.1461, 0.0476], ["Ge", 0.639, 0.8882, 0.0457], ["Si", 0.8719, 0.6291, 0.0425], ["Si", 0.0379, 0.2553, 0.9814], ["Ge", 0.2176, 0.0338, 0.9967], ["Si", 0.9841, 0.7672, 0.0019], ["Ge", 0.2787, 0.4834, 0.0085], ["Si", 0.4784, 0.2573, 0.0046], ["Ge", 0.8008, 0.9995, 0.0048], ["Si", 0.5282, 0.7647, 0.9995], ["Ge", 0.7228, 0.5259, 0.9945], ["Al", 0.7448, 0.9557, 0.7863], ["Al", 0.9584, 0.4592, 0.8055], ["Mg", 0.5982, 0.0405, 0.6504], ["O", 0.1279, 0.1243, 0.4474], ["Al", 0.9571, 0.6086, 0.8722], ["O", 0.7413, 0.7885, 0.481], ["O", 0.6555, 0.2836, 0.7975], ["O", 0.0007, 0.6218, 0.8192], ["O", 0.4708, 0.1352, 0.62], ["Al", 0.2355, 0.7898, 0.7743], ["O", 0.4738, 0.2481, 0.7394], ["Mg", 0.1794, 0.5843, 0.8336], ["Mg", 0.6593, 0.6682, 0.5231], ["O", 0.9903, 0.9695, 0.4885], ["Al", 0.4757, 0.4576, 0.8596], ["O", 0.1295, 0.3026, 0.9444], ["O", 0.9687, 0.0809, 0.5745], ["O", 0.2348, 0.7468, 0.826], ["Al", 0.7355, 0.8113, 0.604], ["Al", 0.2701, 0.8586, 0.5904], ["O", 0.5373, 0.1885, 0.9648], ["Mg", 0.8039, 0.0864, 0.5889], ["Al", 0.042, 0.2182, 0.5793], ["O", 0.4203, 0.8435, 0.6147], ["O", 0.7388, 0.9474, 0.7311], ["Al", 0.3775, 0.5005, 0.6451], ["O", 0.2251, 0.2884, 0.8735], ["O", 0.7773, 0.4883, 0.5462], ["Mg", 0.1232, 0.343, 0.5113], ["Al", 0.9985, 0.7314, 0.5811], ["O", 0.6681, 0.8363, 0.8935], ["O", 0.4873, 0.8616, 0.9629], ["Al", 0.2012, 0.5507, 0.5824], ["O", 0.4798, 0.9648, 0.4786], ["O", 0.383, 0.5859, 0.8607], ["O", 0.4144, 0.8855, 0.867], ["Mg", 0.8561, 0.8757, 0.5159], ["Mg", 0.0552, 0.4548, 0.6568], ["Mg", 0.4745, 0.6817, 0.5923], ["Mg", 0.1509, 0.1334, 0.8965], ["O", 0.7563, 0.2798, 0.4851], ["Mg", 0.7128, 0.6894, 0.9227], ["Al", 0.4091, 0.8142, 0.6692], ["O", 0.6586, 0.6789, 0.5884], ["O", 0.2505, 0.0388, 0.9403], ["Mg", 0.0573, 0.2474, 0.7546], ["O", 0.1245, 0.4279, 0.8139], ["Al", 0.2484, 0.3253, 0.8206], ["O", 0.3047, 0.9393, 0.5404], ["O", 0.5903, 0.9613, 0.7997], ["Mg", 0.252, 0.0649, 0.802], ["O", 0.2407, 0.4698, 0.5363], ["O", 0.4619, 0.2316, 0.5407], ["Mg", 0.9241, 0.7221, 0.7753], ["Al", 0.8073, 0.3327, 0.5359], ["O", 0.2226, 0.4915, 0.6334], ["Mg", 0.9446, 0.5444, 0.5301], ["O", 0.3024, 0.7605, 0.4759], ["Al", 0.3446, 0.7417, 0.8654], ["O", 0.3041, 0.9301, 0.767], ["Mg", 0.7714, 0.545, 0.6059], ["Al", 0.5662, 0.2246, 0.9121], ["O", 0.2252, 0.2287, 0.7773], ["O", 0.8221, 0.8357, 0.8118], ["O", 0.9147, 0.7203, 0.5351], ["O", 0.884, 0.866, 0.9844], ["Al", 0.7674, 0.2831, 0.6686], ["O", 0.0379, 0.1106, 0.7102], ["O", 0.722, 0.2674, 0.9016], ["O", 0.0756, 0.1139, 0.9909], ["O", 0.2508, 0.013, 0.615], ["O", 0.8748, 0.7265, 0.6206], ["O", 0.2673, 0.7531, 0.9142], ["O", 0.7999, 0.2403, 0.7216], ["Mg", 0.3508, 0.9031, 0.9264], ["Al", 0.9508, 0.0883, 0.843], ["O", 0.4475, 0.9785, 0.6854], ["Mg", 0.3381, 0.113, 0.5652], ["Mg", 0.7822, 0.5246, 0.7133], ["O", 0.265, 0.1705, 0.6808], ["O", 0.0985, 0.5605, 0.8922], ["Al", 0.1697, 0.6974, 0.7062], ["O", 0.6067, 0.492, 0.7351], ["Al", 0.7478, 0.4232, 0.8901], ["O", 0.2594, 0.5232, 0.9541], ["O", 0.1155, 0.3484, 0.7074], ["O", 0.0566, 0.6942, 0.9659], ["O", 0.9024, 0.2574, 0.9617], ["Mg", 0.4548, 0.6085, 0.7217], ["O", 0.5561, 0.08, 0.8893], ["Mg", 0.3435, 0.6164, 0.5148], ["O", 0.0425, 0.5752, 0.5839], ["Mg", 0.8674, 0.0442, 0.695], ["O", 0.1762, 0.1919, 0.5499], ["O", 0.3767, 0.3566, 0.9875], ["O", 0.8613, 0.0038, 0.8792], ["O", 0.2436, 0.8203, 0.6807], ["O", 0.9655, 0.327, 0.5465], ["Al", 0.7953, 0.2306, 0.7763], ["O", 0.4706, 0.3494, 0.9006], ["O", 0.9301, 0.3022, 0.7935], ["O", 0.0896, 0.7884, 0.7481], ["O", 0.1064, 0.0571, 0.8379], ["Al", 0.402, 0.855, 0.5072], ["O", 0.7571, 0.9258, 0.567], ["O", 0.6251, 0.124, 0.4528], ["O", 0.8313, 0.4378, 0.6587], ["O", 0.7499, 0.5135, 0.9366], ["O", 0.1398, 0.621, 0.4433], ["Mg", 0.2981, 0.2981, 0.7225], ["O", 0.628, 0.6151, 0.4511], ["Mg", 0.1169, 0.944, 0.7014], ["O", 0.0461, 0.2762, 0.6307], ["O", 0.4481, 0.4935, 0.4821], ["O", 0.6238, 0.6631, 0.9779], ["Al", 0.5027, 0.0028, 0.8445], ["O", 0.6778, 0.8746, 0.6511], ["O", 0.6126, 0.3199, 0.6626], ["Al", 0.4961, 0.245, 0.7935], ["Al", 0.8423, 0.1599, 0.9202], ["Al", 0.9267, 0.7443, 0.6735], ["Al", 0.6831, 0.819, 0.703], ["Mg", 0.678, 0.4669, 0.7929], ["Al", 0.3541, 0.0716, 0.6511], ["Mg", 0.3732, 0.3611, 0.5152], ["O", 0.8401, 0.5224, 0.7726], ["Mg", 0.0547, 0.3644, 0.8897], ["Mg", 0.6097, 0.1776, 0.5157], ["O", 0.4103, 0.3735, 0.8154], ["O", 0.8935, 0.4564, 0.8649], ["Mg", 0.4737, 0.9426, 0.7476], ["O", 0.8695, 0.721, 0.8918], ["O", 0.5312, 0.7819, 0.7189], ["O", 0.7557, 0.0551, 0.9535], ["O", 0.0032, 0.4613, 0.4794], ["O", 0.2894, 0.6831, 0.5743], ["O", 0.7122, 0.2314, 0.5652], ["Mg", 0.1031, 0.9992, 0.5449], ["O", 0.2621, 0.3019, 0.4727], ["O", 0.1063, 0.8442, 0.5814], ["Mg", 0.6161, 0.9629, 0.9313], ["O", 0.3963, 0.4339, 0.6961], ["O", 0.4875, 0.7309, 0.5276], ["Mg", 0.5369, 0.2936, 0.5988], ["O", 0.9589, 0.8944, 0.6806], ["O", 0.6362, 0.4859, 0.8541], ["O", 0.2869, 0.6584, 0.7436], ["O", 0.4217, 0.1209, 0.8181], ["Mg", 0.3019, 0.357, 0.9281], ["Al", 0.1127, 0.2141, 0.6752], ["Al", 0.172, 0.6415, 0.934], ["O", 0.4673, 0.4644, 0.6017], ["Al", 0.8086, 0.8554, 0.8686], ["O", 0.8383, 0.0863, 0.7985], ["O", 0.9683, 0.2013, 0.8842], ["O", 0.8005, 0.7051, 0.7079], ["Al", 0.5376, 0.3643, 0.708], ["O", 0.7686, 0.1278, 0.6487], ["O", 0.4256, 0.6489, 0.6611], ["O", 0.0411, 0.6309, 0.6825]]}, "structure_after_r2scan": {"lattice_angstrom": [[10.99, 0.0, 0.0], [0.0, 10.99, 0.0], [0.0, 0.0, 31.695]], "sites_fractional": [["Si", 0.0269, 0.0166, 0.4399], ["Si", 0.2275, 0.2268, 0.4288], ["Si", 0.0339, 0.5201, 0.4344], ["Si", 0.2381, 0.7278, 0.4294], ["Si", 0.5186, 0.0185, 0.4323], ["Si", 0.7304, 0.2264, 0.4351], ["Si", 0.5196, 0.5271, 0.4355], ["Si", 0.7261, 0.731, 0.4329], ["Ge", 0.1197, 0.3714, 0.3882], ["Si", 0.3783, 0.126, 0.3901], ["Ge", 0.1219, 0.8748, 0.3927], ["Si", 0.3828, 0.6261, 0.3886], ["Ge", 0.6215, 0.3731, 0.3942], ["Si", 0.88, 0.1216, 0.3957], ["Ge", 0.6205, 0.871, 0.3899], ["Si", 0.8812, 0.6272, 0.3948], ["Si", 0.9933, 0.2459, 0.3468], ["Ge", 0.2514, 0.9989, 0.3469], ["Si", 0.9977, 0.7497, 0.3477], ["Ge", 0.2531, 0.4989, 0.346], ["Si", 0.4996, 0.2515, 0.3469], ["Ge", 0.754, 0.0013, 0.3479], ["Si", 0.4985, 0.7506, 0.3448], ["Ge", 0.7538, 0.5012, 0.349], ["Si", 0.1236, 0.1264, 0.3034], ["Si", 0.3764, 0.3736, 0.3034], ["Si", 0.1236, 0.6264, 0.3034], ["Si", 0.3764, 0.8736, 0.3034], ["Si", 0.6236, 0.1264, 0.3034], ["Si", 0.8764, 0.3736, 0.3034], ["Si", 0.6236, 0.6264, 0.3034], ["Si", 0.8764, 0.8736, 0.3034], ["Si", 0.9986, 0.0014, 0.261], ["Si", 0.2514, 0.2486, 0.261], ["Si", 0.9986, 0.5014, 0.261], ["Si", 0.2514, 0.7486, 0.261], ["Si", 0.4986, 0.0014, 0.261], ["Si", 0.7514, 0.2486, 0.261], ["Si", 0.4986, 0.5014, 0.261], ["Si", 0.7514, 0.7486, 0.261], ["Ge", 0.1236, 0.3736, 0.2177], ["Si", 0.3764, 0.1264, 0.2177], ["Ge", 0.1236, 0.8736, 0.2177], ["Si", 0.3764, 0.6264, 0.2177], ["Ge", 0.6236, 0.3736, 0.2177], ["Si", 0.8764, 0.1264, 0.2177], ["Ge", 0.6236, 0.8736, 0.2177], ["Si", 0.8764, 0.6264, 0.2177], ["Si", 0.9986, 0.2486, 0.1734], ["Ge", 0.2514, 0.0014, 0.1734], ["Si", 0.9986, 0.7486, 0.1734], ["Ge", 0.2514, 0.5014, 0.1734], ["Si", 0.4986, 0.2486, 0.1734], ["Ge", 0.7514, 0.0014, 0.1734], ["Si", 0.4986, 0.7486, 0.1734], ["Ge", 0.7514, 0.5014, 0.1734], ["Si", 0.1236, 0.1264, 0.13], ["Si", 0.3764, 0.3736, 0.13], ["Si", 0.1236, 0.6264, 0.13], ["Si", 0.3764, 0.8736, 0.13], ["Si", 0.6236, 0.1264, 0.13], ["Si", 0.8764, 0.3736, 0.13], ["Si", 0.6236, 0.6264, 0.13], ["Si", 0.8764, 0.8736, 0.13], ["Si", 0.0025, 0.0002, 0.0885], ["Si", 0.2466, 0.2494, 0.0879], ["Si", 0.9977, 0.4981, 0.0858], ["Si", 0.2557, 0.7477, 0.0863], ["Si", 0.4995, 0.9997, 0.0872], ["Si", 0.7535, 0.2457, 0.0874], ["Si", 0.5037, 0.5025, 0.0869], ["Si", 0.753, 0.7474, 0.0876], ["Ge", 0.1185, 0.3678, 0.0417], ["Si", 0.3677, 0.1217, 0.0458], ["Ge", 0.1263, 0.8702, 0.0435], ["Si", 0.3952, 0.6395, 0.0425], ["Ge", 0.623, 0.3681, 0.0427], ["Si", 0.9037, 0.1475, 0.0475], ["Ge", 0.6416, 0.8875, 0.0449], ["Si", 0.8751, 0.6241, 0.0422], ["Si", 0.045, 0.2485, 0.9838], ["Ge", 0.2202, 0.0265, 0.9969], ["Si", 0.9864, 0.7619, 0.0013], ["Ge", 0.2861, 0.4795, 0.0081], ["Si", 0.4799, 0.2516, 0.0046], ["Ge", 0.8071, 0.9956, 0.0052], ["Si", 0.5344, 0.7581, 0.0002], ["Ge", 0.7263, 0.517, 0.9952], ["Al", 0.7483, 0.9341, 0.7845], ["Al", 0.9664, 0.4404, 0.8019], ["Mg", 0.6024, 0.0407, 0.6525], ["O", 0.1311, 0.1223, 0.4462], ["Al", 0.9555, 0.581, 0.8723], ["O", 0.7468, 0.7963, 0.4778], ["O", 0.66, 0.2622, 0.7956], ["O", 0.9988, 0.5986, 0.8201], ["O", 0.4667, 0.1084, 0.6117], ["Al", 0.2374, 0.7703, 0.7737], ["O", 0.4656, 0.236, 0.7412], ["Mg", 0.1783, 0.5663, 0.8342], ["Mg", 0.6591, 0.6865, 0.52], ["O", 0.9977, 0.9641, 0.487], ["Al", 0.4755, 0.4411, 0.8583], ["O", 0.1375, 0.2836, 0.9446], ["O", 0.9777, 0.074, 0.5743], ["O", 0.2364, 0.7259, 0.8254], ["Al", 0.7425, 0.7961, 0.6026], ["Al", 0.2647, 0.8516, 0.5907], ["O", 0.5377, 0.1797, 0.9652], ["Mg", 0.8121, 0.0644, 0.5879], ["Al", 0.047, 0.2137, 0.5764], ["O", 0.4133, 0.8481, 0.6148], ["O", 0.742, 0.9316, 0.7289], ["Al", 0.4059, 0.488, 0.6418], ["O", 0.218, 0.2785, 0.8718], ["O", 0.7691, 0.4615, 0.5481], ["Mg", 0.1296, 0.3416, 0.5091], ["Al", 0.999, 0.7148, 0.5791], ["O", 0.666, 0.8169, 0.8904], ["O", 0.4969, 0.8482, 0.9613], ["Al", 0.2139, 0.5465, 0.579], ["O", 0.4733, 0.9769, 0.4789], ["O", 0.3865, 0.5708, 0.8613], ["O", 0.4164, 0.87, 0.8656], ["Mg", 0.8705, 0.8608, 0.5142], ["Mg", 0.0859, 0.452, 0.6513], ["Mg", 0.4778, 0.7037, 0.5894], ["Mg", 0.1555, 0.1177, 0.8977], ["O", 0.7567, 0.2658, 0.4841], ["Mg", 0.7003, 0.6699, 0.921], ["Al", 0.4124, 0.8044, 0.6687], ["O", 0.6551, 0.6721, 0.5843], ["O", 0.2584, 0.0243, 0.9413], ["Mg", 0.0557, 0.2296, 0.7478], ["O", 0.1316, 0.4165, 0.8078], ["Al", 0.2453, 0.3068, 0.8183], ["O", 0.2991, 0.9406, 0.5418], ["O", 0.594, 0.9491, 0.7985], ["Mg", 0.2528, 0.0466, 0.8004], ["O", 0.2541, 0.4679, 0.533], ["O", 0.4679, 0.2288, 0.5366], ["Mg", 0.9263, 0.6944, 0.7745], ["Al", 0.8057, 0.3116, 0.5356], ["O", 0.2537, 0.4785, 0.6265], ["Mg", 0.9365, 0.5203, 0.534], ["O", 0.2995, 0.7676, 0.4745], ["Al", 0.346, 0.7266, 0.8646], ["O", 0.3113, 0.9082, 0.7685], ["Mg", 0.6947, 0.4993, 0.6035], ["Al", 0.5639, 0.2096, 0.9121], ["O", 0.2212, 0.2099, 0.7747], ["O", 0.8114, 0.8014, 0.8067], ["O", 0.9163, 0.6994, 0.5328], ["O", 0.8883, 0.8628, 0.9846], ["Al", 0.7629, 0.2532, 0.6705], ["O", 0.0513, 0.0997, 0.698], ["O", 0.7189, 0.2578, 0.9033], ["O", 0.0771, 0.1024, 0.9889], ["O", 0.2311, 0.9967, 0.622], ["O", 0.8811, 0.7206, 0.6183], ["O", 0.269, 0.7404, 0.9134], ["O", 0.8151, 0.2062, 0.7215], ["Mg", 0.3578, 0.8889, 0.9255], ["Al", 0.9567, 0.0549, 0.8456], ["O", 0.4487, 0.9721, 0.6851], ["Mg", 0.3434, 0.1145, 0.5606], ["Mg", 0.7792, 0.5078, 0.71], ["O", 0.283, 0.1812, 0.673], ["O", 0.0984, 0.5425, 0.893], ["Al", 0.1692, 0.6871, 0.7059], ["O", 0.6114, 0.4683, 0.7334], ["Al", 0.7456, 0.4108, 0.8898], ["O", 0.2582, 0.5142, 0.954], ["O", 0.123, 0.3413, 0.7038], ["O", 0.0575, 0.6905, 0.9647], ["O", 0.9121, 0.2725, 0.9618], ["Mg", 0.4604, 0.5944, 0.7186], ["O", 0.5583, 0.0645, 0.8893], ["Mg", 0.3481, 0.6197, 0.5113], ["O", 0.0556, 0.5627, 0.5837], ["Mg", 0.8787, 0.0273, 0.6944], ["O", 0.1816, 0.1876, 0.5473], ["O", 0.3808, 0.3517, 0.9866], ["O", 0.883, 0.9472, 0.8745], ["O", 0.2447, 0.801, 0.6764], ["O", 0.9661, 0.3163, 0.543], ["Al", 0.8022, 0.2054, 0.7767], ["O", 0.4689, 0.3337, 0.8995], ["O", 0.9354, 0.2849, 0.791], ["O", 0.0892, 0.7503, 0.7505], ["O", 0.1152, 0.044, 0.8398], ["Al", 0.3956, 0.8626, 0.506], ["O", 0.7678, 0.9064, 0.5641], ["O", 0.6246, 0.1195, 0.4486], ["O", 0.7893, 0.41, 0.6574], ["O", 0.7403, 0.497, 0.9373], ["O", 0.1431, 0.62, 0.443], ["Mg", 0.2992, 0.2913, 0.7216], ["O", 0.6333, 0.6193, 0.4498], ["Mg", 0.1228, 0.942, 0.6691], ["O", 0.0613, 0.2825, 0.6255], ["O", 0.4559, 0.4983, 0.4805], ["O", 0.6293, 0.6546, 0.9795], ["Al", 0.5057, 0.9869, 0.8438], ["O", 0.6756, 0.8624, 0.648], ["O", 0.6022, 0.249, 0.6683], ["Al", 0.4975, 0.2283, 0.7942], ["Al", 0.843, 0.171, 0.9258], ["Al", 0.9289, 0.7263, 0.6712], ["Al", 0.6851, 0.8057, 0.6999], ["Mg", 0.6853, 0.4463, 0.791], ["Al", 0.3579, 0.0604, 0.6488], ["Mg", 0.3832, 0.3596, 0.5099], ["O", 0.8473, 0.5048, 0.7689], ["Mg", 0.0491, 0.341, 0.8925], ["Mg", 0.6107, 0.1577, 0.5124], ["O", 0.409, 0.3559, 0.8152], ["O", 0.8942, 0.4295, 0.8661], ["Mg", 0.4754, 0.9284, 0.7473], ["O", 0.8548, 0.6837, 0.8898], ["O", 0.532, 0.7707, 0.7161], ["O", 0.7666, 0.0502, 0.9525], ["O", 0.0078, 0.4601, 0.4799], ["O", 0.2965, 0.6823, 0.5713], ["O", 0.713, 0.2036, 0.5632], ["Mg", 0.1063, 0.9934, 0.5423], ["O", 0.2668, 0.3, 0.4701], ["O", 0.1036, 0.8331, 0.5793], ["Mg", 0.6322, 0.9476, 0.9286], ["O", 0.4077, 0.4239, 0.6931], ["O", 0.4878, 0.743, 0.5249], ["Mg", 0.5476, 0.2608, 0.5952], ["O", 0.9649, 0.8755, 0.6789], ["O", 0.6368, 0.4682, 0.8522], ["O", 0.2962, 0.6476, 0.7397], ["O", 0.4221, 0.105, 0.8185], ["Mg", 0.3008, 0.3491, 0.9269], ["Al", 0.1273, 0.2133, 0.6689], ["Al", 0.1709, 0.6311, 0.9332], ["O", 0.5221, 0.4371, 0.6075], ["Al", 0.8062, 0.8174, 0.8636], ["O", 0.8455, 0.0618, 0.7991], ["O", 0.962, 0.1718, 0.887], ["O", 0.7987, 0.6874, 0.7031], ["Al", 0.5379, 0.3393, 0.708], ["O", 0.7803, 0.1057, 0.6468], ["O", 0.4458, 0.6407, 0.6547], ["O", 0.0482, 0.6162, 0.6782]]}, "definitions": "The barrier for holes is the channel's valence edge less the insulator's, and that for electrons is the insulator's conduction edge less the channel's. By our own rule, the glass's valence edge passes over one filled level for every 20 anions, which in oxides usually puts it 0.2 to 0.7 eV under the highest, and with nitrogen can put it further. Its conduction edge passes over up to as many empty levels that are spread over fewer than ten atoms.", "run_times": ["r²SCAN and HSE06 on the channel's crystal in our DFT code (8 atoms): 120 s on 16 vCPUs (Intel Xeon).", "melt, quench and vibrations of the glass with PET-MAD, 6 runs (126 atoms): 1,269 to 2,663 s each on 4 vCPUs (AMD EPYC, Intel Xeon).", "r²SCAN relaxation of the glass in our DFT code, 6 runs (126 atoms): 90 to 244 s each on 16 vCPUs (AMD EPYC, Intel Xeon).", "levels of the glass in our DFT code, once with HSE06 and twice with dielectric-dependent PBE0, 6 runs (126 atoms): 185 to 324 s each on 16 vCPUs (AMD EPYC).", "melt and quench of the insulator on the channel with PET-MAD, 10 runs (248 atoms): 538 to 3,860 s each on 16 vCPUs (AMD EPYC, Intel Xeon).", "r²SCAN relaxation of the stack in our DFT code, 10 runs (248 atoms): 122 to 525 s each on 16 vCPUs (AMD EPYC, Intel Xeon)."]}